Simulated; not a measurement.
{"formula": "Tl4Mo5O17", "space_group": "P-1", "property": "band gap", "method": {"name": "HSE06, without phonons or spin–orbit coupling, but for the values that name the coupling", "program": "dft", "known_error": "In our tests on 25 oxides of early transition metals to which it gave 2 to 4 eV, HSE06 missed the measured gap, mostly an edge of absorption, by 0.4 eV on average, and was usually too wide."}, "notes": ["The change that spin–orbit coupling makes to the gap is from HSE06 made self-consistent with it.", "Coordinates of k are in the reciprocal axes of the conventional cell."], "structure": {"cell": {"a": 7.713, "b": 10.755, "c": 10.951, "alpha": 74.13, "beta": 80.43, "gamma": 80.17}, "sites": [["Tl", "2i", 0.0755, 0.2651, 0.2883], ["Tl", "2i", 0.1284, 0.1788, 0.9776], ["Tl", "2i", 0.2468, 0.4295, 0.5906], ["Tl", "2i", 0.3964, 0.8967, 0.3106], ["Mo", "2i", 0.102, 0.0661, 0.6782], ["Mo", "2i", 0.2953, 0.5711, 0.2247], ["Mo", "2i", 0.3112, 0.5186, 0.9258], ["Mo", "2i", 0.3688, 0.8159, 0.9751], ["Mo", "2i", 0.4217, 0.7603, 0.6809], ["O", "2i", 0.0261, 0.139, 0.5324], ["O", "2i", 0.0861, 0.9876, 0.2212], ["O", "2i", 0.1227, 0.5013, 0.3298], ["O", "2i", 0.1833, 0.1863, 0.7261], ["O", "2i", 0.1962, 0.7244, 0.1214], ["O", "2i", 0.1962, 0.4807, 0.0803], ["O", "2i", 0.2095, 0.4523, 0.8356], ["O", "2i", 0.2064, 0.9454, 0.9267], ["O", "2i", 0.2443, 0.6972, 0.8699], ["O", "2i", 0.2814, 0.9286, 0.6583], ["O", "2i", 0.2909, 0.6948, 0.6078], ["O", "2i", 0.3949, 0.2081, 0.4285], ["O", "2i", 0.4022, 0.6326, 0.3175], ["O", "2i", 0.4813, 0.1808, 0.1728], ["O", "2i", 0.4731, 0.4156, 0.2241], ["O", "2i", 0.4776, 0.6079, 0.0425], ["O", "2i", 0.4882, 0.8636, 0.0706]], "relaxed_in": "r²SCAN", "starting_structure": "a measured one from the Crystallography Open Database"}, "values": {"band_gap_eV": 3.26, "gap_type": "indirect", "valence_top_at": "zone-boundary point k = (0.5, 0, 0.5)", "conduction_bottom_at": "Γ", "least_direct_gap_eV": 3.31, "least_direct_gap_at": "zone-boundary point k = (0.5, 0, 0.5)", "band_gap_with_spin_orbit_eV": 3.24, "least_direct_gap_with_spin_orbit_eV": 3.3}, "ground_state": {"method": "r²SCAN", "program": "dft", "energy_above_hull_meV_per_atom": 1, "band_gap_eV": 2.56, "band_gap_with_spin_orbit_eV": 2.55, "magnetic_order": "none"}, "run_times": {"this_property": ["HSE06 single point with band energies, 2 runs (52 atoms, 8 k-points): 48 s (bands at 1 k-point) and 66 s (bands at 4 k-points) on 32 vCPUs (AMD EPYC).", "HSE06+SOC single point with band energies (52 atoms, 8 k-points, bands at 1 k-point): 4.6 min on 32 vCPUs (AMD EPYC).", "Together these used 3.5 vCPU-hours."]}}